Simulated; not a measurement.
{"formula": "Mn6NiPt", "space_group": "P4/mmm", "property": "magnetic ground state among collinear orders", "method": {"name": "r²SCAN", "program": "dft", "known_error": "On metals of V to Ni other than oxides and halides in our tests, it told rightly whether a magnet has a net moment or is an antiferromagnet in 82 of 96, made strong magnets' net moments 14% too large on average, and gave moments to 13 of 22 that have no magnetic order. Its competing phases and elements may have used any of our builds. Put on one zero, their energies agreed within 0.13 meV per atom in nine of ten, but about one magnetic run in fifty ended in another state."}, "notes": ["The moments are spins alone, and a site's is that within a sphere whose radius is about 0.4 of its atom's shortest bond.", "A label such as Mn1 counts that element's sites, in the structure's order.", "The values with spin–orbit coupling rest on a further run, with no atom moved and the spins started along c. All the others leave it out.", "Moments that are too large can reverse the polarisation's sign, as they do in iron.", "In our tests r²SCAN made most magnetic metals' net moments too large, a few by over half. A weak moment can be several times too large, and even a large one may not be real.", "r²SCAN's large moments on Mn made several metals' volumes over 5% too large in our tests."], "caution": "Some of these results are doubtful; see the notes after them.", "values": {"magnetic_order": "ferrimagnetic", "kind_of_order_is_decided_in_this_method": true, "net_moment_μB_per_formula_unit": 7.91, "magnetisation_T": 0.84, "site_moments_μB": {"Mn1": 3.7, "Mn2": 3.8, "Mn3": [3.7, -3.74], "Ni": 0.3, "Pt": 0.13}, "spin_polarisation_at_fermi_level_percent": -15, "with_spin_orbit": {"sizes_of_spin_moments_μB": {"Mn": 3.73, "Ni": 0.31}, "net_spin_moment_μB_per_formula_unit": 7.94}, "without_it_on_the_same_k_points": {"sizes_of_spin_moments_μB": {"Mn": 3.74, "Ni": 0.31}, "net_spin_moment_μB_per_formula_unit": 7.96}, "list_of_orders": [{"order": "the ground state's order (spins opposed in half of the Mn1–Mn3 pairs at 2.68 Å, all of the Mn3–Mn3 pairs at 3.72 Å and none of the Mn1–Mn2 pairs at 3.91 Å)", "energy_meV_per_magnetic_atom": -210}, {"order": "spins opposed in half of the Mn1–Mn3 pairs at 2.68 Å, none of the Mn3–Mn3 pairs at 3.72 Å and half of the Mn1–Mn2 pairs at 3.91 Å", "energy_meV_per_magnetic_atom": -192}, {"order": "spins opposed in half of the Mn1–Mn3 pairs at 2.68 Å, all of the Mn3–Mn3 pairs at 3.72 Å and half of the Mn1–Mn2 pairs at 3.91 Å", "energy_meV_per_magnetic_atom": -182}, {"order": "spins opposed in all of the Mn1–Mn3 pairs at 2.68 Å, none of the Mn3–Mn3 pairs at 3.72 Å and none of the Mn1–Mn2 pairs at 3.91 Å", "energy_meV_per_magnetic_atom": -158}, {"order": "parallel spins", "energy_meV_per_magnetic_atom": 0}]}, "structure": {"cell": {"a": 3.754, "c": 7.824}, "sites": [["Mn", "1a", 0, 0, 0], ["Mn", "1b", 0, 0, 0.5], ["Mn", "4i", 0, 0.5, 0.243], ["Ni", "1c", 0.5, 0.5, 0], ["Pt", "1d", 0.5, 0.5, 0.5]], "relaxed_in": "r²SCAN", "starting_structure": "a calculated one from the Alexandria database"}, "ground_state": {"method": "r²SCAN", "program": "dft", "energy_above_hull_meV_per_atom": 17}, "notes_on_the_results": {"notes": ["By their coarse meshes of k-points, the list's energies can be several meV off.", "The polarisation is averaged over about 0.1 eV, and is negative since it favours the minority spin.", "Spins are opposed in all of the Mn3–Mn3 pairs at 2.65 Å and in half of the Mn1–Mn3 pairs at 2.67 Å.", "This is the lowest state found from 23 collinear starts. The list's distances and energies, per Mn, are from rougher runs with fewer k-points, on the structure relaxed from parallel spins. With the two compared states relaxed and with the full k-points, this state lies 235 meV per Mn below parallel spins. The list leaves out further states, from −179 up.", "By our own fit to the orders' energies, the couplings compete. So a non-collinear order, which this search leaves out, is likely to be lower."]}}